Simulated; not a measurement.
{"material": "LaAuAl3", "space_group": "I4mm (107)", "method": "Plane-wave PAW DFT in our DFT code, on a perfect, fully ordered crystal, which may really be disordered, or stable only at another pressure or temperature. The main method, r²SCAN, relaxed it at 0 K within its space group, and searched its primitive cell for a lower electronic or magnetic state. Its Fermi surface is in r²SCAN, PBEsol, LAK (the meta-GGA of Lebeda, Aschebrock and Kümmel), HSE06 and r²SCAN with spin–orbit coupling, all from that structure and any moments, with no further search. Spin–orbit coupling is left out unless it's named. The interpolated bands were cut into sheets at a row of energies, for a thermal mean at 295 K, and Chambers's formula was summed over the electrons' semiclassical orbits on them, without magnetic breakdown. Except in any section on phonons, the scattering isn't calculated. Every state is assumed to have either the same mean free path λ or the same relaxation time, whose size then cancels from the weak-field Hall coefficient.", "definitions": "The Hall tensor R is that of E = (R B) × J, and is negative for electrons. Its mean is a third of its trace. The Hall density is 1/|eR|, from that mean, and counts the carriers only for a single round pocket. ρλ is the resistivity times an equal path, and its mean is that of the mean conductivity. The Hall mobility is the size of the mean R over the mean resistivity, so in an anisotropic metal it mixes directions. It's left out where the anisotropy is extreme, or puts it above the mobility for every choice of axes. The ballistic conductance is per area of the named plane. x lies along a, y in the plane of a and b, and z at right angles to both.", "tests": "Our tests, as shares of a Hall tensor's largest component (or of 0.5e-10 m³/C, if that is more), for assumed scattering: in the main method, finer meshes and sheets moved about 4,000 metals' tensors at 0 K by a median 0.3%, about one in 100 by over 10%, and the worst by 56%. Our own sum over the triangles stands in for the orbits where the usual sheets failed, where ρλ differs over tenfold between directions, or where the tensors at 0 and 295 K lie very far apart. In PBEsol, VASP with BoltzTraP2 repeated 131 cells of up to 8 atoms within a median 2.5% for equal paths and 5% for equal times, though a tenth were over about 20% off, and the worst 73%. The finer settings moved the mean transverse magnetoresistance at 100 T nm by a median 0.3% of itself and up to 20%, where it's over 0.001%. HSE06's k-mesh is twice as coarse as the others', and neither it nor the phonons' meshes were tested.", "lab_check": "Our Hall coefficients missed their lab check, which was fixed beforehand for equal paths. In 15 nonmagnetic compounds at room temperature, two of them silicides and none an aluminide, the main method's differed from the measured ones by a median 59%, with one sign wrong, and 5 of 14 elements' signs were wrong too. For equal times the compounds' differed by 57%, with no sign wrong. With the phonons' own scattering they differed by 39%, with no sign wrong, in the 14 that gave a value. Most of the measurements are of films or were read off figures, and three doubtful ones were left out. Other studies of three of our worst misses, which we looked for only afterwards, differ from those used by up to tenfold and lie nearer to ours, so these figures may overstate our errors up to twofold.", "with_the_phonons'_scattering": "Its phonons weren't calculated, so its stability is unchecked too.", "Hall_coefficient_at_295_K_for_assumed_scattering_1e-10_m3_C": {"r²SCAN": {"equal_mean_free_paths": {"field along a": 3.65, "field along c": 4.47, "mean": 3.92}, "equal_relaxation_times": {"field along a": 1.32, "field along c": 0.611, "mean": 1.09}}, "PBEsol": {"equal_mean_free_paths": {"field along a": 3.6, "field along c": 4.43, "mean": 3.88}, "equal_relaxation_times": {"field along a": 1.34, "field along c": 0.762, "mean": 1.15}}, "LAK": {"equal_mean_free_paths": {"field along a": 3.6, "field along c": 4.09, "mean": 3.76}, "equal_relaxation_times": {"field along a": 1.42, "field along c": 0.406, "mean": 1.08}}, "HSE06": {"equal_mean_free_paths": {"field along a": 3.71, "field along c": 4.1, "mean": 3.84}, "equal_relaxation_times": {"field along a": 1.43, "field along c": 0.386, "mean": 1.08}}, "r²SCAN with spin–orbit coupling": {"equal_mean_free_paths": {"field along a": 3.33, "field along c": 3.08, "mean": 3.25}, "equal_relaxation_times": {"field along a": 1.64, "field along c": 0.192, "mean": 1.16}}}, "its_mean_for_equal_paths": {"sign": "All 5 methods with a value have it positive, though they share that assumption.", "range_across_methods_1e-10_m3_C": 0.67, "as_percent_of_their_mean_size": 18.0}, "from_that_mean": {"r²SCAN": {"sign": "as of holes", "Hall_density_1e22_per_cm3": 1.59, "Hall_density_per_atom": 0.332, "Hall_mobility_for_each_nm_of_path_cm2_V_s": 1.74}, "PBEsol": {"sign": "as of holes", "Hall_density_1e22_per_cm3": 1.61, "Hall_density_per_atom": 0.336, "Hall_mobility_for_each_nm_of_path_cm2_V_s": 1.72}, "LAK": {"sign": "as of holes", "Hall_density_1e22_per_cm3": 1.66, "Hall_density_per_atom": 0.346, "Hall_mobility_for_each_nm_of_path_cm2_V_s": 1.66}, "HSE06": {"sign": "as of holes", "Hall_density_1e22_per_cm3": 1.62, "Hall_density_per_atom": 0.339, "Hall_mobility_for_each_nm_of_path_cm2_V_s": 1.69}, "r²SCAN with spin–orbit coupling": {"sign": "as of holes", "Hall_density_1e22_per_cm3": 1.92, "Hall_density_per_atom": 0.401, "Hall_mobility_for_each_nm_of_path_cm2_V_s": 1.41}}, "by_band_in_r²SCAN_for_equal_paths": {"about": "The bands near the Fermi level, upwards in energy, but for those with next to no part. Two that a screw axis sticks together on a face of the zone count as one.", "bands": [{"percent_of_the_conductivity": 2.6, "part_of_the_mean_Hall_coefficient_1e-10_m3_C": 1.46}, {"percent_of_the_conductivity": 25.6, "part_of_the_mean_Hall_coefficient_1e-10_m3_C": 2.6}, {"percent_of_the_conductivity": 71.8, "part_of_the_mean_Hall_coefficient_1e-10_m3_C": -0.143}]}, "magnetoresistance": {"about": "The rise of the resistivity in a field, in % and to no finer than 0.001, for equal paths. It depends only on the field times the path. A mean is over fields and currents along x, y and z. These values have no lab check.", "transverse_mean": {"r²SCAN": {"100 T nm": 0.62, "1000 T nm": 22.0}, "PBEsol": {"100 T nm": 0.67, "1000 T nm": 23.0}, "LAK": {"100 T nm": 0.61, "1000 T nm": 22.0}, "HSE06": {"100 T nm": 0.61, "1000 T nm": 22.0}, "r²SCAN with spin–orbit coupling": {"100 T nm": 0.55, "1000 T nm": 21.0}}, "longitudinal_mean": {"r²SCAN": {"100 T nm": 0.2, "1000 T nm": 7.0}, "PBEsol": {"100 T nm": 0.23, "1000 T nm": 7.3}, "LAK": {"100 T nm": 0.2, "1000 T nm": 7.0}, "HSE06": {"100 T nm": 0.2, "1000 T nm": 7.1}, "r²SCAN with spin–orbit coupling": {"100 T nm": 0.2, "1000 T nm": 7.0}}, "in_r²SCAN_at_100_T_nm": {"field along x": {"current along x": 0.21, "current along y": 0.62, "current along z": 0.56}, "field along y": {"current along x": 0.62, "current along y": 0.21, "current along z": 0.56}, "field along z": {"current along x": 0.69, "current along y": 0.69, "current along z": 0.19}}}, "Fermi_surface": {"r²SCAN": {"rho_lambda_1e-16_ohm_m2": {"along a": 22.1, "along c": 23.5, "mean": 22.5}, "mean_speed_1e5_m_s": 8.02, "ballistic_conductance_1e15_S_m2": {"(001)": 0.314, "(100)": 0.345, "(110)": 0.319, "(101)": 0.348, "(111)": 0.325}}, "PBEsol": {"rho_lambda_1e-16_ohm_m2": {"along a": 22.0, "along c": 23.6, "mean": 22.5}, "mean_speed_1e5_m_s": 7.42, "ballistic_conductance_1e15_S_m2": {"(001)": 0.316, "(100)": 0.347, "(110)": 0.323, "(101)": 0.348, "(111)": 0.327}}, "LAK": {"rho_lambda_1e-16_ohm_m2": {"along a": 22.2, "along c": 23.7, "mean": 22.7}, "mean_speed_1e5_m_s": 8.25, "ballistic_conductance_1e15_S_m2": {"(001)": 0.312, "(100)": 0.342, "(110)": 0.318, "(101)": 0.346, "(111)": 0.324}}, "HSE06": {"rho_lambda_1e-16_ohm_m2": {"along a": 22.1, "along c": 24.1, "mean": 22.7}, "mean_speed_1e5_m_s": 9.15, "ballistic_conductance_1e15_S_m2": {"(001)": 0.309, "(100)": 0.344, "(110)": 0.319, "(101)": 0.346, "(111)": 0.324}}, "r²SCAN with spin–orbit coupling": {"rho_lambda_1e-16_ohm_m2": {"along a": 22.9, "along c": 23.6, "mean": 23.1}, "mean_speed_1e5_m_s": 7.86, "ballistic_conductance_1e15_S_m2": {"(001)": 0.311, "(100)": 0.336, "(110)": 0.308, "(101)": 0.339, "(111)": 0.314}}}, "at_0_K": {"Hall_coefficient_1e-10_m3_C": {"r²SCAN": {"equal_mean_free_paths": {"field along a": 3.68, "field along c": 4.62, "mean": 3.99}, "equal_relaxation_times": {"field along a": 1.28, "field along c": 0.569, "mean": 1.04}}}, "largest_change_of_a_component_with_finer_meshes_and_sheets_in_r²SCAN": {"equal_mean_free_paths": {"1e-10_m3_C": 0.005, "percent_of_the_largest_component": 0.1}, "equal_relaxation_times": {"1e-10_m3_C": 0.005, "percent_of_the_largest_component": 0.4}}}, "copper_calculated_likewise": {"Hall_coefficient_at_295_K_1e-10_m3_C": {"with_the_phonons'_scattering": {"r²SCAN": -0.399, "PBEsol": -0.389, "RPBE": -0.477}, "equal_mean_free_paths": {"r²SCAN": -0.357, "PBEsol": -0.358, "LAK": -0.35, "HSE06": -0.375}, "equal_relaxation_times": {"r²SCAN": -0.452, "PBEsol": -0.453, "LAK": -0.444, "HSE06": -0.472}}, "transverse_magnetoresistance_at_100_T_nm_percent": {"r²SCAN": 0.027, "PBEsol": 0.027, "LAK": 0.027, "HSE06": 0.028}}, "structure_in_r²SCAN": {"conventional_cell": {"lengths_A": [4.3722, 4.3722, 10.9103], "angles_deg": [90.0, 90.0, 90.0]}, "primitive_vectors_A": [[-2.1861, 2.1861, 5.4551], [2.1861, -2.1861, 5.4551], [2.1861, 2.1861, -5.4551]], "fractional_sites": [["La", 0.9995, 0.9995, 0.0], ["Au", 0.3605, 0.3605, 0.0], ["Al", 0.5905, 0.5905, 0.0], ["Al", 0.7386, 0.2386, 0.5], ["Al", 0.2386, 0.7386, 0.5]]}, "run_times": ["r²SCAN relaxation of the crystal, with a search for lower electronic states, in our DFT code (5 atoms): 783 s on 32 vCPUs (AMD EPYC 9755).", "r²SCAN Fermi sheets at 295 K, with their orbits in a magnetic field, in our DFT code (5 atoms): 112 s on 16 vCPUs (Intel Xeon).", "r²SCAN Fermi sheets at 0 K, with their orbits in a magnetic field, in our DFT code, 2 runs (5 atoms): 26 to 107 s each on 16 vCPUs (AMD EPYC, Intel Xeon).", "PBEsol Fermi sheets at 295 K, with their orbits in a magnetic field, in our DFT code (5 atoms): 39 s on 16 vCPUs (Intel Xeon).", "LAK Fermi sheets at 295 K, with their orbits in a magnetic field, in our DFT code (5 atoms): 43 s on 16 vCPUs (AMD EPYC).", "HSE06 Fermi sheets at 295 K, with their orbits in a magnetic field, in our DFT code (5 atoms): 105 s on 16 vCPUs (Intel Xeon).", "r²SCAN with spin–orbit coupling Fermi sheets at 295 K, with their orbits in a magnetic field, in our DFT code (5 atoms): 366 s on 16 vCPUs (Intel Xeon)."]}